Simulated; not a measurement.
{"film": "amorphous In–Al–Zn oxide (In:Al:Zn = 3:1:2)", "defect": "a proton", "series": "Protons in whole cells of amorphous oxides, from film to film", "method": "Plane-wave PAW DFT in our DFT code, at the one k-point (¼, ¼, ¼) and at the film's own fixed lattice. r²SCAN found the structures, with the middle of a smooth cutoff at 330 eV in the searches and then at 540 eV. HSE06, DD-PBE0 and HISS are single points at those structures, at 510 eV. DD-PBE0 has 1/ε∞ = 0.274 of exact exchange, by the film's calculated ε∞, and HISS is a double range-separated hybrid. An even number of electrons was relaxed without spin, and then tested for a lower magnetic state in r²SCAN, but not in the hybrids. \"HSE06, relaxed\" has each structure converged again in HSE06. The search alone was at the k-point (½, ½, ½). A site is named by the metals about its O in the perfect film. The proton was relaxed from three starts on every O, and from more on the lower ones, with no anneal of the film. The hydride was relaxed in holes throughout the cell, and again about the lowest. A minimum or a hop wasn't kept if its atoms that move over 0.5 Å are 20 or more, and form a chain across the cell, and so join their own images. A glass can relax for good when it's disturbed. So at low or limiting minima the defect was undone and the film relaxed, and any gain of over 0.05 eV was added back there, and at each minimum that is nearer to that film than to the first. That test can miss a gain, so a low site may still owe some of its depth to one. It can also find a gain that a form hadn't taken, which puts that form too high. At −1, H was also searched throughout the cell as a hydroxyl beside two electrons that metals trap, mostly by drawing two metals together as the O between them made way, or by making room for a lone pair on any Sn, Sb or Ge. That search was at (¼, ¼, ¼), and passed over any form whose undoing left the glass itself lower. Each such form has its own correction for images. It had no hops, so how fast it arises is unknown. Hops between those minima were then tried in rounds, the likeliest to carry the flow first, by nudged elastic bands or from guessed saddles, and each saddle was converged and relaxed down both sides. It gets the lesser of their gains, and lies no lower than either. A converged elastic band also joins its own ends, at its top, and a low one that failed to was run longer, with twice the images. A band can step over a narrow saddle or a gain, or pass through a minimum or a hop that spans the cell, and so may join its ends too low. The search paired only minima whose O lie within 3.5 Å in the perfect film, and tried at most two hops between two O. But the film can shift two O together, so a last stage also allowed pairs whose O lie further apart, and any hop that was guessed to be low. It tried those that were likely to lower the way across, in up to six rounds. The long-range barrier is the top of the lowest way that was found from a site to its own periodic image, over the cell's lowest site, without the zero-point energy. The diffusivity D is that of one defect in equilibrium on the whole periodic network, as the mean of three axes. The search aims at the lowest way in any direction, so D is often that of one channel, which repeats from cell to cell. Rates are from harmonic transition-state theory with quantum modes and no thermal expansion, times Skodje and Truhlar's tunnelling factor for a parabolic barrier. A prefactor is one saddle's rate divided by exp(−barrier/kT), so it includes the zero-point energy, which the barrier leaves out. Every method's rate has r²SCAN's prefactor, in which any other mode within 15 cm⁻¹ of zero counts as 15. The modes are the whole cell's, at the search's settings. A site's share of the time includes its vibrations' free energy, and a rate from the lowest site counts only for that site's share. Only the sites and saddles that matter most were converged at 540 eV, and have their own hybrids and modes. The rest keep the search's energies, moved as those moved on average, though a hybrid can reorder them by a few tenths of an eV. A step's free energy is never taken as lower than that of either end. Where unconverged minima more than halved D in that way, the weightiest were converged too. A missed hop would make D too low, and a missed deeper site too high. A real film also has rarer and deeper sites than one cell, and other defects that trap, so fewer defects should move more slowly there. A formation energy has the Fermi level at the same method's conduction edge, with the atoms at rest, counts O from ½O₂ and H from ½H₂, and has Kumagai and Oba's correction for a charge's images, as the mean over the cell's converged structures at that charge. The level is the Fermi level at which the lowest forms that were found at the two charges tie, wherever they lie in the cell. It's counted from that edge, so one in the gap is negative. D at the edge is for the Fermi level at the conduction edge, if the proton freely becomes the cell's lowest hydride or, where that was searched, its lowest hydroxyl beside two trapped electrons, which are assumed not to move. It counts H's own three modes in each. A hydride can in fact hop, which may raise it by several decades where the (+1/−1) level is in the gap, while a lower form at −1 would lower it. A metal counts as bonded to O and to H within 2.65 and 2.45 Å for In, 2.35 and 2.2 Å for Al and 2.5 and 2.25 Å for Zn. A bond to O is broken or made if it passes that by 0.15 Å on both sides.", "film's_making": "The film is modelled by 6 cubic and periodic cells of 154 atoms, with no surface and no hydrogen of their own. They're fully oxidised (In at +3, Al at +3, Zn at +2), so no cation dopes them, and they have no carriers. A learned potential cooled each from a melt, at 30 K/ps from 1,900 to 700 K, at no pressure. Its cations began mixed at random, and cells so small can't show whether they would separate. r²SCAN relaxed the cells to zero pressure, though a cube keeps a shear stress, mostly of 1 to 2 GPa, and aged them: it put a vacancy (neutral, and +2) or a proton at each O, or a hydride beside each metal atom, relaxed, undid that and relaxed again, and kept forms that were over 0.04 eV lower with no O–O or metal–metal bond. A wider search can still find lower ones. A sputtered or ALD film isn't made so, and its structure may differ.", "known_errors": "The following tests are of the same methods in amorphous In–Ga–Zn oxides, and not in this film. In six cells of different compositions, r²SCAN's search went on with more starts at every O and about 70% more hops, but within its limits on which minima it pairs. That moved the barrier by at most 0.04 eV (3%), and D at 300 °C by at most 0.4 of a decade. An anneal by a learned potential, of 32 ps at up to 900 K, then led to a deeper site in two, by 0.12 and 0.18 eV (9 and 15% of the barrier, and about a decade in D), or in all six, by up to 0.5, if changes that span the cell count. In 14 cells the lowest site and the two weightiest saddles were converged again in a cell eight times as large, in r²SCAN at the lower cutoff and with no new search. The heights of 27 saddles moved by 0.12 eV (root mean square; 9% of the mean barrier), and by up to 0.3, while 1 didn't converge. None of those cells was of lowered density. Some of a site's depth in a hybrid may be a gain of the film's that r²SCAN lacks. The remaining tests were of single hops in such films. At the full cutoff and with opposite finite differences, 12 hops' r²SCAN prefactors moved by 0.08 of a decade (root mean square; 20%), but the harmonic approximation itself wasn't tested. At the same structures, 31 r²SCAN barriers differed in VASP by 0.05 eV (root mean square; 6%). Against the RPA at the same structures, 36 barriers of defects with H were on average 12% lower in r²SCAN, and 7 to 8% in HSE06 and DD-PBE0, while HISS's scattered by 12%. For 24 of bare vacancies, the root mean square difference was 5% in HSE06 and DD-PBE0, 10% in r²SCAN and 14% in HISS.", "lab_check": "Nothing that this method gives for defects in this film has been checked against measurements. Against six measured amorphous oxides with Sn or Mg, HSE06's gaps were on average 31% too narrow, and HISS's and DD-PBE0's 12 and 15% off (root mean squares). What follows is of the same method in oxides of In, Ga and Zn alone. For H⁺ in crystalline In₂O₃, HSE06's diffusivity at 450 °C was 6 times the measured one, within our bar of 30 times, but its activation energy was 44% (0.21 eV) too high, which misses our bar of 25%. In amorphous InGaZnO₄, HSE06's diffusivity (a geometric mean of eight cells) was off from four measured ones by a factor of 12 (from the logarithms' root mean square), within the bar of 30, being about 12 times too low at 100 °C and 19 times too high at 400. Its activation energy was 54% (0.44 eV) over the slope through those four, which misses the bar of 25%, and the other methods' were 46 to 68% over. The search was widened after the first comparison, in which HSE06 had a factor of 14 and 61%. The four are from one study, by way of a later paper's figure, of films rich in H whose ratio we took to be 1:1:1, and don't lie on one line: deuterium's slope up to 200 °C is 0.89 eV, and H's from 300 °C is 1.29. In crystalline ZnO, where we set no bar as measured slopes disagree, HSE06's diffusivity at 300 °C was about 85 times two measured ones, which traps may lower. Models of films' anneals and transistors' drift that were built on like calculations have missed their tests against measurements.", "cell": {"name": "cell 1", "atoms": "In33 Al11 Zn22 O88", "side_Å": 12.48, "film's_density_g/cm³": 5.88, "defects_per_cm³": "5e+20"}, "search": "399 relaxations and 367 tried hops (7 of them in the last stage) gave 292 minima and 299 saddles that were kept. Of those, 7 sites and 13 tops were converged at 540 eV and kept, which in r²SCAN at 300 °C have 99% of the defect's time and 58% of the resistance. The main ones are given.", "lowest_sites": [{"site": "O 147 (In2Zn)", "hydrogen": [{"nearest_O_Å": 0.989, "next_O_Å": 1.78, "between_those_O_Å": 2.76, "nearest_O's_metals": "Zn at 2.01 Å (4 O), In at 2.24 Å (6 O), In at 2.26 Å (5 O)", "Bader_charge_e": 0.62}], "film's_change": {"furthest_move": "In by 0.19 Å"}, "over_the_lowest_eV": {"r²SCAN": 0.0, "HSE06": 0.08, "DD-PBE0": 0.1, "HISS": 0.2, "HSE06, relaxed": 0.08}, "share_of_the_defect's_time_in_r²SCAN": {"100 °C": "89%", "400 °C": "67%"}}, {"site": "O 134 (In2Zn)", "hydrogen": [{"nearest_O_Å": 0.982, "next_O_Å": 1.84, "between_those_O_Å": 2.81, "nearest_O's_metals": "Zn at 1.94 Å (4 O), In at 2.20 Å (6 O)", "Bader_charge_e": 0.59}], "film's_change": {"furthest_move": "O by 0.71 Å", "move_over_0.5_Å": "2 O and 1 In", "bonds_broken": "1 In–O", "bonds_made": "1 In–O"}, "over_the_lowest_eV": {"r²SCAN": 0.03, "HSE06": 0.0, "DD-PBE0": 0.0, "HISS": 0.0, "HSE06, relaxed": 0.0}, "share_of_the_defect's_time_in_r²SCAN": {"100 °C": "8%", "400 °C": "11%"}}], "lowest_way_across_in_r²SCAN": {"steps": 20, "sites": "O 103 (InZn3), O 120 (Al2Zn), O 134 (In2Zn), O 148 (In2Zn), O 141 (AlZn2), O 72 (AlZn2), O 131 (In3Zn), O 130 (InZn3), O 93 (Zn4), O 116 (In2Zn2), O 103 (InZn3)"}, "limiting_steps": [{"step": "the proton turns on its O", "top": "a saddle", "sites": ["In3Zn"], "H_moves_Å": 2.03, "film's_change": {"furthest_move": "Zn by 0.42 Å", "bonds_made": "1 In–O"}, "hydrogen": [{"nearest_O_Å": 0.969, "next_O_Å": 2.45, "between_those_O_Å": 3.05, "nearest_O's_metals": "In at 2.21 Å (5 O), In at 2.22 Å (5 O)", "Bader_charge_e": 0.53}], "atoms_within_3.5_Å_of_the_moving_H_xyz": "H 0.00 0.00 0.00; O 0.17 -0.82 -0.49; Zn -2.08 -0.24 0.60; In 1.85 1.37 -0.84; O -0.42 -0.11 2.41; In 1.60 -1.78 0.89; O 0.39 2.55 0.18; O 2.55 0.04 0.53; Zn -0.05 1.73 1.95; O 0.23 1.41 -2.22; In -0.59 -0.50 -2.56; O -2.21 1.55 -0.19; O -2.35 -1.96 -0.31; Zn -0.86 2.82 -1.44", "imaginary_wavenumber_cm⁻¹": 72, "over_the_lowest_site_eV": {"r²SCAN": 1.2, "HSE06": 1.2, "DD-PBE0": 1.21, "HISS": 1.2, "HSE06, relaxed": 1.21}, "prefactor_from_r²SCAN's_lowest_site_THz": {"100 °C": 1.1, "200 °C": 1.3, "300 °C": 1.5, "400 °C": 1.6}, "share_of_the_network's_resistance_in_r²SCAN": {"100 °C": "52%", "400 °C": "24%"}}, {"step": "the proton turns on its O", "top": "a saddle", "sites": ["In2Al"], "H_moves_Å": 2.61, "film's_change": {"furthest_move": "O by 0.66 Å", "move_over_0.5_Å": "1 O"}, "hydrogen": [{"nearest_O_Å": 0.968, "next_O_Å": 2.1, "between_those_O_Å": 2.82, "nearest_O's_metals": "Al at 1.79 Å (4 O), In at 2.26 Å (6 O)", "Bader_charge_e": 0.56}], "atoms_within_3.5_Å_of_the_moving_H_xyz": "H 0.00 0.00 0.00; O -0.93 -0.24 -0.11; O 0.89 1.84 0.46; O 1.96 -0.52 1.07; Al -1.16 -1.46 -1.39; Al 0.87 0.79 2.02; In -1.44 1.96 0.04; In 1.96 -0.91 -1.12; O 1.55 0.97 -2.03; O 0.38 -1.83 -2.20; O -0.76 1.85 2.08; O 0.07 -0.49 3.03; Zn 1.58 -2.36 1.63; O -1.41 2.25 -1.98; Zn -1.77 -1.02 2.73; O -1.45 -3.07 -0.72", "imaginary_wavenumber_cm⁻¹": 246, "over_the_lowest_site_eV": {"r²SCAN": 1.32, "HSE06": 1.39, "DD-PBE0": 1.42, "HISS": 1.57, "HSE06, relaxed": 1.38}, "prefactor_from_r²SCAN's_lowest_site_THz": {"100 °C": 34.0, "200 °C": 33.0, "300 °C": 34.0, "400 °C": 34.0}, "share_of_the_network's_resistance_in_r²SCAN": {"100 °C": "14%", "400 °C": "8%"}}, {"step": "the proton turns on its O", "top": "a saddle", "sites": ["In3"], "H_moves_Å": 2.44, "film's_change": {"furthest_move": "O by 0.59 Å", "move_over_0.5_Å": "1 O", "bonds_made": "1 In–O"}, "hydrogen": [{"nearest_O_Å": 0.965, "next_O_Å": 2.05, "between_those_O_Å": 2.87, "nearest_O's_metals": "In at 2.07 Å (5 O), In at 2.31 Å (5 O), In at 2.49 Å (6 O)", "Bader_charge_e": 0.54}], "atoms_within_3.5_Å_of_the_moving_H_xyz": "H 0.00 0.00 0.00; O -0.85 -0.15 -0.44; O 1.11 -0.53 1.64; In 2.24 0.28 -0.35; In 0.14 -2.23 0.52; In -1.53 1.78 -0.15; O 1.28 1.96 0.36; O 1.65 -1.73 -0.90; In 0.67 1.42 2.42; O -1.41 1.66 1.99; O -1.98 -2.39 0.41; In -1.90 -1.40 -2.07; O 2.27 0.49 -2.42", "imaginary_wavenumber_cm⁻¹": 484, "over_the_lowest_site_eV": {"r²SCAN": 1.55, "HSE06": 1.57, "DD-PBE0": 1.58, "HISS": 1.66, "HSE06, relaxed": 1.57}, "prefactor_from_r²SCAN's_lowest_site_THz": {"100 °C": 38.0, "200 °C": 38.0, "300 °C": 39.0, "400 °C": 40.0}, "share_of_the_network's_resistance_in_r²SCAN": {"100 °C": "0%", "400 °C": "7%"}}, {"step": "the proton turns on its O", "top": "a saddle", "sites": ["InZn3"], "H_moves_Å": 2.51, "film's_change": {"furthest_move": "O by 0.66 Å", "move_over_0.5_Å": "1 O and 1 Zn", "bonds_broken": "1 Zn–O"}, "hydrogen": [{"nearest_O_Å": 0.971, "next_O_Å": 2.15, "between_those_O_Å": 2.96, "nearest_O's_metals": "Zn at 1.93 Å (4 O), In at 2.17 Å (6 O), Zn at 2.38 Å (5 O)", "Bader_charge_e": 0.54}], "atoms_within_3.5_Å_of_the_moving_H_xyz": "H 0.00 0.00 0.00; O -0.14 0.59 -0.75; Zn -0.85 0.03 1.86; O 1.17 -0.12 1.80; Zn -0.04 2.27 0.20; In 1.09 -0.72 -1.96; O -1.10 -1.88 1.43; O -1.80 1.54 1.14; O -0.39 -2.48 -1.49; O 2.13 -1.88 -0.65; Zn -2.13 -1.97 -0.44; O -2.76 -0.22 -1.33; O 1.90 2.35 0.69; O 2.25 1.17 -1.81; Zn -1.61 0.96 -2.59; Al 2.21 1.31 2.16; O -0.49 -0.40 -3.33; In 0.69 -2.02 2.71", "imaginary_wavenumber_cm⁻¹": 461, "over_the_lowest_site_eV": {"r²SCAN": 1.28, "HSE06": 1.33, "DD-PBE0": 1.35, "HISS": 1.44, "HSE06, relaxed": 1.31}, "prefactor_from_r²SCAN's_lowest_site_THz": {"100 °C": 7.3, "200 °C": 7.2, "300 °C": 7.3, "400 °C": 7.3}, "share_of_the_network's_resistance_in_r²SCAN": {"100 °C": "2%", "400 °C": "1%"}, "sets_the_barrier_in": ["r²SCAN", "HSE06", "HSE06, relaxed"]}, {"step": "the proton moves to another O, with its O–H bond whole at the top", "top": "a saddle", "sites": ["In2Zn", "In2Zn2"], "H_moves_Å": 1.51, "film's_change": {"furthest_move": "Zn by 1.16 Å", "move_over_0.5_Å": "1 Zn", "bonds_broken": "2 In–O and 1 Zn–O", "bonds_made": "1 In–O and 2 Zn–O"}, "hydrogen": [{"nearest_O_Å": 1.032, "next_O_Å": 1.53, "between_those_O_Å": 2.53, "nearest_O's_metals": "Zn at 1.98 Å (4 O), Zn at 1.98 Å (5 O), In at 2.22 Å (6 O)", "Bader_charge_e": 0.6}], "atoms_within_3.5_Å_of_the_moving_H_xyz": "H 0.00 0.00 0.00; O -0.37 0.90 0.35; O 0.46 -1.13 -0.92; Zn -0.83 0.88 -1.58; Zn 1.43 1.39 1.02; O 0.87 -0.51 2.14; In -1.17 0.03 2.23; In 0.78 -2.25 0.80; O -1.49 -1.81 1.10; O -2.62 0.36 -1.42; O 0.43 1.58 -2.69; In -2.70 -1.64 -0.60; O 3.19 0.94 0.35", "imaginary_wavenumber_cm⁻¹": 84, "over_the_lowest_site_eV": {"r²SCAN": 1.35, "HSE06": 1.39, "DD-PBE0": 1.42, "HISS": 1.5, "HSE06, relaxed": 1.4}, "prefactor_from_r²SCAN's_lowest_site_THz": {"100 °C": 0.69, "200 °C": 0.67, "300 °C": 0.64, "400 °C": 0.61}, "share_of_the_network's_resistance_in_r²SCAN": {"100 °C": "1%", "400 °C": "1%"}, "sets_the_barrier_in": ["HISS"]}, {"step": "the proton moves to another O", "top": "a saddle", "sites": ["InZn3", "In3Zn"], "H_moves_Å": 2.36, "film's_change": {"furthest_move": "Zn by 0.52 Å", "move_over_0.5_Å": "1 Zn", "bonds_broken": "1 Zn–O"}, "hydrogen": [{"nearest_O_Å": 1.215, "next_O_Å": 1.25, "between_those_O_Å": 2.47, "nearest_O's_metals": "In at 2.17 Å (5 O), In at 2.22 Å (5 O), In at 2.36 Å (6 O)", "Bader_charge_e": 0.59}], "atoms_within_3.5_Å_of_the_moving_H_xyz": "H 0.00 0.00 0.00; O 0.44 -0.29 -1.09; O -0.47 0.29 1.12; Zn -2.00 0.31 -0.24; In 1.90 -1.41 0.06; Zn 0.20 2.13 1.38; In 1.80 1.59 -1.55; O -2.13 -1.47 -1.23; O 2.94 0.38 -0.37; O 0.49 2.91 -0.54; Zn -1.84 -0.56 2.47; In -0.53 -0.20 -3.09; O -2.14 2.05 -1.08; O 1.40 -2.45 1.78", "imaginary_wavenumber_cm⁻¹": 1022, "over_the_lowest_site_eV": {"r²SCAN": 1.2, "HSE06": 1.3, "DD-PBE0": 1.35, "HISS": 1.57, "HSE06, relaxed": 1.31}, "prefactor_from_r²SCAN's_lowest_site_THz": {"100 °C": 530.0, "200 °C": 210.0, "300 °C": 120.0, "400 °C": 83.0}, "share_of_the_network's_resistance_in_r²SCAN": {"100 °C": "0%", "400 °C": "0%"}, "sets_the_barrier_in": ["DD-PBE0"]}], "long-range_barrier_eV": {"r²SCAN": 1.28, "HSE06": 1.33, "DD-PBE0": 1.35, "HISS": 1.5, "HSE06, relaxed": 1.31}, "its_range_across_methods": {"eV": 0.22, "percent_of_their_mean": 16}, "that_barrier_plus_the_lowest_site's_formation_energy_eV": {"r²SCAN": 0.13, "HSE06": 0.27, "DD-PBE0": 0.65, "HISS": 0.68, "HSE06, relaxed": 0.27}, "level_(+1/−1)_between_the_lowest_forms,_with_H⁻_alone_at_−1,_from_the_conduction_edge_eV": {"r²SCAN": 1.05, "HSE06": 0.88, "DD-PBE0": 0.48, "HISS": 0.46, "HSE06, relaxed": 0.85}, "that_level_with_the_lower_of_H⁻_and_a_hydroxyl_beside_two_trapped_electrons_eV": {"r²SCAN": 0.73, "HSE06": 0.53, "DD-PBE0": 0.15, "HISS": 0.24, "HSE06, relaxed": 0.5}, "methods_agree_on_that_one's_sign": true, "diffusivity": {"100 °C": {"log10_of_D_in_cm²/s": {"r²SCAN": -18.4, "HSE06": -18.3, "DD-PBE0": -18.5, "HISS": -20.0, "HSE06, relaxed": -18.3}, "range_in_decades": 1.8, "log10_of_D_at_the_edge": "the same", "proton's_over_deuteron's_in_r²SCAN": 1.5}, "200 °C": {"log10_of_D_in_cm²/s": {"r²SCAN": -14.8, "HSE06": -14.7, "DD-PBE0": -14.9, "HISS": -16.0, "HSE06, relaxed": -14.7}, "range_in_decades": 1.2, "log10_of_D_at_the_edge": "the same", "proton's_over_deuteron's_in_r²SCAN": 1.4}, "300 °C": {"log10_of_D_in_cm²/s": {"r²SCAN": -12.5, "HSE06": -12.4, "DD-PBE0": -12.5, "HISS": -13.3, "HSE06, relaxed": -12.4}, "range_in_decades": 0.9, "log10_of_D_at_the_edge": "the same", "proton's_over_deuteron's_in_r²SCAN": 1.4}, "400 °C": {"log10_of_D_in_cm²/s": {"r²SCAN": -10.8, "HSE06": -10.7, "DD-PBE0": -10.8, "HISS": -11.4, "HSE06, relaxed": -10.8}, "range_in_decades": 0.7, "log10_of_D_at_the_edge": "the same", "proton's_over_deuteron's_in_r²SCAN": 1.4}}, "Arrhenius_fit_of_D": {"activation_energy_eV": {"r²SCAN": 1.27, "HSE06": 1.25, "DD-PBE0": 1.28, "HISS": 1.42, "HSE06, relaxed": 1.24}, "log10_of_D0_in_cm²/s": {"r²SCAN": -1.3, "HSE06": -1.4, "DD-PBE0": -1.3, "HISS": -0.8, "HSE06, relaxed": -1.5}}, "notes": ["The defect was undone at 45 minima of charge +1, and the film gained under 0.05 eV at each."], "run_times": ["rough r²SCAN relaxations of a search, in our DFT code, 51 runs (154 atoms): 38 to 314 s each on 4 vCPUs (AMD EPYC, AMD EPYC 9755, Intel Xeon).", "rough r²SCAN searches for saddles, from guesses or nudged elastic bands, with their descents, in our DFT code, 366 runs (155 atoms): 87 to 3,363 s each on 4 vCPUs (AMD EPYC, AMD EPYC 9755, Intel Xeon).", "rough r²SCAN nudged elastic bands with twice the images, and their saddles and descents, in our DFT code, 5 runs (155 atoms): 316 to 829 s each on 8 vCPUs (AMD EPYC 9755).", "r²SCAN relaxation and single point, in our DFT code, 7 runs (155 atoms): 183 to 673 s each on 8 vCPUs (AMD EPYC, AMD EPYC 9755, Intel Xeon).", "single points in HSE06, DD-PBE0, HISS, with the search for lower states, in our DFT code, 20 runs (155 atoms): 35 to 71 s each on one H100.", "HSE06 relaxation and single point, in our DFT code, 7 runs (155 atoms): 21 to 37 s each on one H100.", "the whole cell's rough r²SCAN force constants, by finite differences, in our DFT code, 20 runs (155 atoms): 105 to 178 s each on one H100.", "r²SCAN saddle search and single point, in our DFT code, 13 runs (155 atoms): 187 to 588 s each on 8 vCPUs (AMD EPYC, AMD EPYC 9755, Intel Xeon).", "HSE06 saddle search and single point, in our DFT code, 13 runs (155 atoms): 27 to 44 s each on one H100.", "the molecule H₂ in each method, in our DFT code (2 atoms): 158 s on 8 vCPUs (AMD EPYC)."]}